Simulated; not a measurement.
{"title": "On amorphous HfO₂ with 6.7 F per nm², one Hf atom takes 1 OCH₃ in exchange for the surface's halide", "sort": "ligand exchange", "process": "A model of a step in thermal atomic layer etching. Materials and reagents are varied systematically, so this pair needn't be a known or workable etch.", "surface": "amorphous HfO₂ with 6.7 F per nm². The reacting atom is one of the top Hf atoms, chosen for its bonds to F. As prepared it has 5 F and 1 O as neighbours, of which 1 F is terminal. But the starting surface here is a rebuilt form that a search found, 0.21 eV below the prepared one in r²SCAN+rVV10, in which the Hf atom has 5 F and 1 O as neighbours. An O and an F beside that atom have traded sites.", "notation": "Each energy is that of its equation's right side less the left, so it's negative where energy is released. What isn't in square brackets is a gas.", "series": [{"series": "On fluorides and fluorinated surfaces, a metal atom takes 1 OCH₃ in exchange for the surface's halide", "what_changes": "the surface", "here": "amorphous HfO₂ with 6.7 F per nm²"}, {"series": "On surfaces of HfO₂ that end in a halide, a metal atom takes 1 OCH₃ in exchange for the surface's halide", "what_changes": "the face or the site", "here": "amorphous HfO₂ with 6.7 F per nm²"}, {"series": "On amorphous HfO₂ with 6.7 F per nm², one Hf atom takes 1 of an anionic ligand in exchange for the surface's halide", "what_changes": "the ligand", "here": "OCH₃"}, {"series": "On amorphous HfO₂ with 6.7 F per nm², one Hf atom takes one OCH₃ after another", "what_changes": "their number", "here": 1}], "method": {"slab": "The slab was cut from a glass that the learned potential PET-MAD-S 1.6 quenched from the melt, and that r²SCAN+rVV10 relaxed to zero stress. Its lower part is held, and carries three split water molecules. That potential placed the water, and annealed the slab, and r²SCAN+rVV10 then chose among several forms. The top's F atoms took the places of the hydroxyls from four split water molecules. For this record DFT relaxed all but the 49 held atoms of the slab's 97 (Hf₂₈H₆O₅₅F₈), in a periodic cell of 11.05 by 10.82 Å at 92° (1.19 nm²) that is 32.5 Å high.", "dft": "Plane-wave PAW DFT in our DFT code, with a cutoff of 570 eV (around which the plane waves fade out), the Γ point alone, Gaussian smearing of 0.02 eV and a dipole correction. Each gas is one molecule in a box, at the same cutoff. Structures were converged on r²SCAN+rVV10's own forces, to 0.03 eV/Å unless a doubt says otherwise, by our optimiser, in which a learned potential only chooses the next point. Each energy is then a single point with a search for lower electronic states, magnetic ones included. The values in HSE06-D3(BJ), rev-vdW-DF2, RPBE and ωB97M-V are such single points on r²SCAN+rVV10's structures, and not those methods' own minima or saddles. RPBE has no dispersion term, so can put a state that dispersion binds, as it does a large adsorbed molecule, far too high.", "search": "Each changed surface was searched with the potential PET-MAD-S 1.6, learned from r²SCAN without spin, with D3(BJ) added, in 144 to 528 relaxations from random starts, short hot dynamics, ligands placed anew and hops of anions. Only forms in which every ligand is whole and bonded to the reacting atom, and no other metal atom has moved by over 1.6 Å, were counted. Those counts include a deeper search, from new starts and with more moves of anions, for the surface without its Hf atom and 4 F. The vacancy was also searched without the limit on moves, which gained 0.1 eV at most. More starts were then made from these states' forms and their relatives' (with other ligands, or more or fewer, on this slab or a like one), and most were first relaxed and ranked with a second learned potential. Such a start led DFT to the given form of [the starting surface] and [the surface with 1 OCH₃ on its Hf atom and 1 F fewer]. This record's counts and times leave out that ranking, and the starts that weren't kept. Molecules' shapes and spins were searched with the learned potential OrbMol-v2. DFT relaxed the lowest one or few of each, and its own lowest is given. A lower form may exist."}, "known_errors": ["This sort missed our check against the temperatures at which chlorosilanes and TiCl₄ begin to etch fluoride powders, which tests only an order. Over 17 cases, the energy of an atom's whole removal from one flat face in r²SCAN+rVV10 put 28 of 38 like pairs (74%) in the measured order, where the mark was 75% and chance gives 50%. Those cases rest on seven slabs, and no other ligand or sort of surface was tested.", "A search with twice the effort and another seed led DFT to a form of one of the changed surfaces over 0.1 eV lower in 11 of 46 repeated cases (by up to 1.33 eV). Those repeats were made without any deeper search. On halides, slabs with 1.5 to 2.1 times the atoms changed 12 cases' energies by 0.076 eV on average (2.1% of their mean size), and by at most 0.22. VASP, on the same structures and where it found the same total moments, changed 26 cases' energies by 0.035 eV on average (1.3% of their mean size), and by at most 0.18. A finer k-mesh changed 24 cases' energies by 0.007 eV on average (0.2% of their mean size), and by at most 0.08.", "With two or more ligands on the atom, one search alone can miss a far lower form. ", "Molecules and crystals passed our check of the changes between like cases, against measured or tabulated enthalpies, which include the vibrations that these energies lack. r²SCAN+rVV10's mean errors, with their shares of the enthalpies' mean size, were 0.17 eV (5%) for 19 sublimations of halides, 0.10 eV (9%) for 13 gaseous dimers and adducts, 0.31 eV (33%) for 9 gas reactions that each exchange two to four F for Cl (half of it from InF₃ alone) and 0.33 eV (35%) for 4 reactions that form gaseous acetylacetonates. In the first two groups its values mostly lie above the enthalpies. On r²SCAN+rVV10's structures the four shares were 4, 8, 50 and 52% in HSE06-D3(BJ); 11, 10, 39 and 46% in rev-vdW-DF2; 43, 42, 41 and 53% in RPBE; 4, 5, 35 and 24% in ωB97M-V.", "Energies are electronic ones, extrapolated to no smearing, with no zero-point, thermal or entropy terms and no spin–orbit coupling. They hold for this slab and coverage, and the slab's size wasn't varied for this case.", "These are differences between minima. No barrier was calculated, nor any decomposition of the ligands, and each gas is the one written molecule, though some would condense or form larger ones."], "doubts": ["This is one patch of 1.2 nm² of one glass, whose sites differ from each other and from other patches'."], "values": [{"quantity": "energy to take up the last ligand from its acid", "definition": "[the starting surface] + CH₃OH → [the surface with 1 OCH₃ on its Hf atom and 1 F fewer] + HF", "eV": {"r²SCAN+rVV10": 0.04, "HSE06-D3(BJ)": -0.03, "rev-vdW-DF2": 0.01, "RPBE": 0.28, "ωB97M-V": -0.01}, "agreement": "The 4 methods with dispersion lie on both sides of zero, and span 0.07 eV. RPBE, without dispersion, has the same sign as r²SCAN+rVV10."}, {"quantity": "energy for the atom to leave with its ligands", "definition": "[the surface with 1 OCH₃ on its Hf atom and 1 F fewer] → [the surface without its Hf atom and 4 F] + HfF₃(OCH₃)", "eV": {"r²SCAN+rVV10": 4.85, "HSE06-D3(BJ)": 4.61, "rev-vdW-DF2": 3.96, "RPBE": 2.11, "ωB97M-V": 5.0}, "agreement": "The 4 methods with dispersion agree on the sign, and span 1.04 eV, or 21% of r²SCAN+rVV10's value. RPBE, without dispersion, has the same sign as r²SCAN+rVV10."}, {"quantity": "energy for the atom to leave as its plain halide", "definition": "[the starting surface] → [the surface without its Hf atom and 4 F] + HfF₄", "eV": {"r²SCAN+rVV10": 4.53, "HSE06-D3(BJ)": 4.27, "rev-vdW-DF2": 3.63, "RPBE": 1.97, "ωB97M-V": 4.66}, "agreement": "The 4 methods with dispersion agree on the sign, and span 1.03 eV, or 23% of r²SCAN+rVV10's value. RPBE, without dispersion, has the same sign as r²SCAN+rVV10."}, {"quantity": "energy of the whole removal from this site", "definition": "[the starting surface] + CH₃OH → [the surface without its Hf atom and 4 F] + HfF₃(OCH₃) + HF", "eV": {"r²SCAN+rVV10": 4.89, "HSE06-D3(BJ)": 4.58, "rev-vdW-DF2": 3.97, "RPBE": 2.39, "ωB97M-V": 4.99}, "agreement": "The 4 methods with dispersion agree on the sign, and span 1.02 eV, or 21% of r²SCAN+rVV10's value. RPBE, without dispersion, has the same sign as r²SCAN+rVV10."}, {"quantity": "energy to take up the last ligand from another reagent", "definition": "[the starting surface] + Si(CH₃)₃(OCH₃) → [the surface with 1 OCH₃ on its Hf atom and 1 F fewer] + SiF(CH₃)₃", "eV": {"r²SCAN+rVV10": -0.51, "HSE06-D3(BJ)": -0.53, "rev-vdW-DF2": -0.49, "RPBE": -0.34, "ωB97M-V": -0.53}, "agreement": "The 4 methods with dispersion agree on the sign, and span 0.04 eV, or 8% of r²SCAN+rVV10's value. RPBE, without dispersion, has the same sign as r²SCAN+rVV10."}, {"quantity": "energy of the whole removal from this site by that reagent", "definition": "[the starting surface] + Si(CH₃)₃(OCH₃) → [the surface without its Hf atom and 4 F] + HfF₃(OCH₃) + SiF(CH₃)₃", "eV": {"r²SCAN+rVV10": 4.35, "HSE06-D3(BJ)": 4.07, "rev-vdW-DF2": 3.46, "RPBE": 1.77, "ωB97M-V": 4.48}, "agreement": "The 4 methods with dispersion agree on the sign, and span 1.02 eV, or 23% of r²SCAN+rVV10's value. RPBE, without dispersion, has the same sign as r²SCAN+rVV10."}], "notes": ["Around the vacancy, 1 of the surface's own O has changed site. That state's energy includes this, on which the methods can differ much."], "states": {"about": "All of these are r²SCAN+rVV10's, unless a key names another method. An atom's number is its place in the cell, and a bonded neighbour is any atom within about 1.3 times the sum of the covalent radii. A slab's gap and edges are those of the whole thin slab at its k-points, surface states and underside included, so they aren't the material's own. Where a molecule has no bound empty level, its LUMO is a state of its box. The dipole is the whole cell's, and is positive where its positive end is on top. Numbers differ from state to state. Positions are those of the reacting atom, its ligands and their bonded neighbours, or of the atoms around a vacancy, with the vacuum along +z.", "each": [{"state": "the starting surface", "formula": "Hf₂₈H₆O₅₅F₈", "other_starts_relaxed_by_dft_lie_higher_by_eV": [0.21], "bonded_neighbours_Å": {"Hf55": "F97 1.88, F72 2.07, F94 2.12, F96 2.16, F95 2.20, O81 1.94"}, "bonds_that_tie_it_to_the_surface_Å": {"Hf55": [1.94, 2.07, 2.12, 2.16, 2.2]}, "bader_charges_e": {"Hf55": 2.83}, "gap_eV": {"r²SCAN+rVV10": 4.42, "HSE06-D3(BJ)": 5.53}, "band_edges_from_the_vacuum_eV": {"r²SCAN+rVV10": {"highest_filled": -7.47, "lowest_empty": -3.05}, "HSE06-D3(BJ)": {"highest_filled": -8.19, "lowest_empty": -2.66}}, "dipole_e_Å": -0.63, "positions_Å": "Hf55 4.42 5.08 17.03; F72 5.22 3.18 17.17; O81 6.02 6.02 16.47; F94 3.00 6.65 17.15; F95 2.74 3.65 16.98; F96 3.51 5.46 15.11; F97 4.49 5.29 18.90"}, {"state": "the surface with 1 OCH₃ on its Hf atom and 1 F fewer", "formula": "Hf₂₈CH₉O₅₆F₇", "other_starts_relaxed_by_dft_lie_higher_by_eV": [0.22, 0.23, 0.51, 0.55], "bonded_neighbours_Å": {"Hf55": "F96 1.89, F72 2.10, F94 2.14, F95 2.21, O81 1.94, O97 2.14"}, "bonds_that_tie_it_to_the_surface_Å": {"Hf55": [1.94, 2.1, 2.14, 2.21]}, "ligands'_bonds_to_metal_atoms_Å": ["OCH₃: O97–Hf55 2.14, O97–Hf84 2.12"], "rise_from_its_starting_place_Å": 0.0, "bader_charges_e": {"Hf55": 2.81, "O97": -1.26, "sum over the ligands": -0.65}, "gap_eV": {"r²SCAN+rVV10": 4.43, "HSE06-D3(BJ)": 5.54}, "band_edges_from_the_vacuum_eV": {"r²SCAN+rVV10": {"highest_filled": -7.03, "lowest_empty": -2.6}, "HSE06-D3(BJ)": {"highest_filled": -7.75, "lowest_empty": -2.21}}, "dipole_e_Å": -0.34, "positions_Å": "Hf55 4.41 5.10 17.03; F72 5.20 3.17 17.19; O81 6.03 6.02 16.49; Hf84 1.89 6.95 15.41; F94 3.51 5.48 15.13; F95 2.74 3.66 16.98; F96 4.50 5.27 18.92; O97 3.03 6.74 17.18; C98 2.91 7.57 18.36; H99 2.58 6.96 19.20; H100 3.88 8.00 18.59; H101 2.19 8.36 18.16"}, {"state": "CH₃OH", "formula": "CH₄O", "bonded_neighbours_Å": {"H1": "O2 0.96"}, "bader_charges_e": {"H1": 0.56, "O2": -1.11}}, {"state": "HF", "formula": "HF", "bonded_neighbours_Å": {"H1": "F2 0.92"}, "bader_charges_e": {"H1": 0.72, "F2": -0.72}}, {"state": "the surface without its Hf atom and 4 F", "formula": "Hf₂₇H₆O₅₅F₄", "other_starts_relaxed_by_dft_lie_higher_by_eV": [0.21, 0.35, 0.42], "bonded_neighbours_Å": {"F92": "Hf82 1.91", "Hf82": "F92 1.91, O81 1.96, O67 1.99, O76 2.11, O54 2.18", "Hf77": "O23 2.00, O51 2.01, O73 2.07, O76 2.15, O53 2.24, O64 2.26", "Hf72": "O23 1.98, O57 1.99, O51 2.07, O65 2.08, F80 2.23, F75 2.34", "Hf70": "F69 1.89, O55 2.01, O78 2.05, O60 2.07, O66 2.11", "Hf24": "O44 2.00, O64 2.01, O25 2.02, O51 2.08, O10 2.11, O79 2.23", "O79": "Hf48 1.99, Hf38 2.20, Hf24 2.23", "Hf38": "O34 1.99, O29 2.05, O10 2.09, O55 2.13, O79 2.20, O83 2.29, O44 2.34"}, "gap_eV": {"r²SCAN+rVV10": 4.35, "HSE06-D3(BJ)": 5.45}, "dipole_e_Å": -0.44, "positions_Å": "Hf24 4.00 3.95 12.77; Hf38 6.21 5.76 11.69; Hf70 7.59 6.55 15.21; Hf72 4.60 1.57 15.97; Hf77 2.01 3.12 15.26; O79 4.14 6.14 12.36; Hf82 1.89 7.03 15.51; F92 3.17 6.84 16.91"}, {"state": "HfF₃(OCH₃)", "formula": "HfCH₃OF₃", "bonded_neighbours_Å": {"Hf1": "O5 1.88, F4 1.90, F2 1.90, F3 1.90"}, "bader_charges_e": {"Hf1": 2.74, "F2": -0.71, "F3": -0.71, "F4": -0.71, "O5": -1.25}, "homo_lumo_gap_eV": {"r²SCAN+rVV10": 7.13, "HSE06-D3(BJ)": 7.78}, "positions_Å": "Hf1 8.23 7.64 9.04; F2 8.88 6.08 8.16; F3 6.36 7.49 9.30; F4 9.09 7.81 10.72; O5 8.60 9.15 7.99; C6 8.89 10.29 7.21; H7 9.36 9.99 6.28; H8 7.96 10.83 6.98; H9 9.56 10.95 7.76"}, {"state": "HfF₄", "formula": "HfF₄", "bonded_neighbours_Å": {"Hf1": "F5 1.89, F2 1.89, F4 1.89, F3 1.89"}, "bader_charges_e": {"Hf1": 2.78, "F5": -0.69}}, {"state": "Si(CH₃)₃(OCH₃)", "formula": "SiC₄H₁₂O", "bonded_neighbours_Å": {"Si1": "O14 1.65, C6 1.86, C10 1.87, C2 1.87"}, "bader_charges_e": {"Si1": 3.05, "C10": -0.73, "O14": -1.42}}, {"state": "SiF(CH₃)₃", "formula": "SiC₃H₉F", "bonded_neighbours_Å": {"Si1": "F2 1.61, C11 1.86, C3 1.86, C7 1.86"}, "bader_charges_e": {"Si1": 3.06, "F2": -0.88, "C11": -0.75}}]}, "run_times": ["r²SCAN+rVV10 relaxation in our DFT code, with the learned potential PET-MAD choosing the steps, 17 runs (92 to 101 atoms): 44 to 225 s each on 16 vCPUs (AMD EPYC, AMD EPYC 9755, Intel Xeon).", "r²SCAN+rVV10 single point in our DFT code, with a search for lower electronic states, 17 runs (92 to 101 atoms): 86 to 305 s each on 16 vCPUs (AMD EPYC, AMD EPYC 9755, Intel Xeon).", "search for low forms with the learned potential PET-MAD and D3(BJ), 4 runs (92 to 101 atoms): 801 to 3,118 s each on 16 vCPUs (AMD EPYC, Intel Xeon).", "search for low forms with the learned potential PET-MAD and D3(BJ), 2 runs (92 to 97 atoms): 1,340 to 1,864 s each on 32 vCPUs (AMD EPYC, Intel Xeon).", "rev-vdW-DF2 single point in our DFT code, with a search for lower electronic states, 4 runs (92 to 101 atoms): 72 to 135 s each on 16 vCPUs (AMD EPYC, AMD EPYC 9755, Intel Xeon 6975P-C).", "RPBE single point in our DFT code, with a search for lower electronic states, 4 runs (92 to 101 atoms): 41 to 133 s each on 16 vCPUs (AMD EPYC, AMD EPYC 9755, Intel Xeon 6975P-C).", "HSE06-D3(BJ) single point in our DFT code, with a search for lower electronic states, 2 runs (97 to 101 atoms): 20 to 21 s each on one H100.", "ωB97M-V single point in our DFT code, with a search for lower electronic states, 2 runs (97 to 101 atoms): 52 to 58 s each on one H100.", "search for a molecule's low forms with the learned potential OrbMol-v2, 6 runs (2 to 18 atoms): 9 to 34 s each on 8 vCPUs (AMD EPYC, Intel Xeon).", "r²SCAN+rVV10 relaxation of a molecule in our DFT code, with the learned potential OrbMol-v2 choosing the steps, 6 runs (2 to 18 atoms): 12 to 27 s each on 16 vCPUs (AMD EPYC).", "r²SCAN+rVV10 single point of a molecule in our DFT code, with a search for lower electronic states, 6 runs (2 to 18 atoms): 32 to 66 s each on 8 vCPUs (AMD EPYC).", "rev-vdW-DF2 single point of a molecule in our DFT code, with a search for lower electronic states, 6 runs (2 to 18 atoms): 18 to 58 s each on 8 vCPUs (AMD EPYC).", "RPBE single point of a molecule in our DFT code, with a search for lower electronic states, 6 runs (2 to 18 atoms): 9 to 42 s each on 8 vCPUs (AMD EPYC).", "HSE06-D3(BJ) single point of a molecule in our DFT code, with a search for lower electronic states, 3 runs (2 to 14 atoms): 19 to 38 s each on 8 vCPUs (AMD EPYC).", "ωB97M-V single point of a molecule in our DFT code, with a search for lower electronic states, 2 runs (2 to 6 atoms): 66 to 80 s each on 8 vCPUs (AMD EPYC).", "HSE06-D3(BJ) single point in our DFT code, with a search for lower electronic states (92 atoms): 20 s on one H200.", "ωB97M-V single point in our DFT code, with a search for lower electronic states (92 atoms): 46 s on one H200.", "HSE06-D3(BJ) single point of a molecule in our DFT code, with a search for lower electronic states, 3 runs (5 to 18 atoms): 9 to 11 s each on one H200.", "ωB97M-V single point of a molecule in our DFT code, with a search for lower electronic states, 3 runs (9 to 18 atoms): 18 to 20 s each on one H200.", "ωB97M-V single point of a molecule in our DFT code, with a search for lower electronic states (5 atoms): 17 s on one H100.", "HSE06-D3(BJ) single point in our DFT code, with a search for lower electronic states (92 atoms): 822 s on 16 vCPUs (AMD EPYC 9755).", "ωB97M-V single point in our DFT code, with a search for lower electronic states (92 atoms): 2,588 s on 16 vCPUs (AMD EPYC).", "a run of our DFT code that needed more memory (14 atoms): 55 s on 8 vCPUs (AMD EPYC)."]}